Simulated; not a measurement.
{"formula": "CaAg2SbS4", "space_group": "I-4m2", "property": "electric field gradients and quadrupole couplings", "method": {"name": "r²SCAN", "program": "dft", "known_error": "In our tests on 74 crystals, 83 quadrupole couplings of various elements lay typically 10% from the measured ones, and within 25% four times in five, though small ones can be far off."}, "notes": ["The gradients are for atoms at rest. Vzz is the tensor's principal value of largest size. A coupling is the size of eQVzz/h, for the isotope's tabulated quadrupole moment Q (Stone, IAEA, INDC(NDS)-0833, 2021). A site's number counts its element's sites in the structure's order.", "Spin–orbit coupling is left out, which can move the gradients at and beside Sb. In our tests it moved some heavy elements' by next to nothing, and Bi's in Bi₂Se₃ by over half."], "caution": "Some of these results are doubtful; see the notes after them.", "structure": {"cell": {"a": 5.409, "c": 11.47}, "sites": [["Ag", "2a", 0, 0, 0], ["Ag", "2c", 0, 0.5, 0.25], ["Ca", "2b", 0, 0, 0.5], ["Sb", "2d", 0, 0.5, 0.75], ["S", "4e", 0, 0, 0.251], ["S", "4f", 0, 0.5, 0.514]], "relaxed_in": "r²SCAN", "starting_structure": "a calculated one from the Alexandria database"}, "values": {"sites": {"Ag1": {"Vzz_1e21_V_per_m2": -2.02, "asymmetry": 0.0}, "Ag2": {"Vzz_1e21_V_per_m2": 3.42, "asymmetry": 0.0}, "Ca": {"Vzz_1e21_V_per_m2": 2.12, "asymmetry": 0.0, "isotope": "43Ca", "quadrupole_coupling_size_MHz": 2.09, "highest_NQR_line_MHz": 0.448}, "Sb": {"Vzz_1e21_V_per_m2": -4.88, "asymmetry": 0.0, "Vzz_axis": "along c (towards a neighbouring S)", "isotope": "121Sb", "quadrupole_coupling_size_MHz": 64.0, "highest_NQR_line_MHz": 19.2}, "S1": {"Vzz_1e21_V_per_m2": -12.2, "asymmetry": 0.87, "isotope": "33S", "quadrupole_coupling_size_MHz": 20.5, "highest_NQR_line_MHz": 11.4}, "S2": {"Vzz_1e21_V_per_m2": -11.7, "asymmetry": 0.13, "isotope": "33S", "quadrupole_coupling_size_MHz": 19.6, "highest_NQR_line_MHz": 9.82}}}, "ground_state": {"method": "r²SCAN", "program": "dft", "energy_above_hull_meV_per_atom": 70, "magnetic_order": "none"}, "notes_on_the_results": {"notes": ["By Löwdin's projections, Sb's p orbital along the axis of Vzz holds 0.80 electrons, and the two across it 0.76 each on average. These counts move charge from anions to cations, so they compare only between sites with like neighbours, and to about 0.03 electron. In our tests an imbalance of under 0.2 electron followed the gradient poorly.", "At Ag1, Ag2, Ca, S1 and S2, a coarser mesh of k-points may change the gradient by up to a quarter, or by 0.04 × 10²¹ V/m² where it is small.", "Where the asymmetry is near 1, Vzz's sign and axis say little."]}, "run_times": {"this_property": ["r²SCAN single point with electric field gradients (8 atoms, 3,087 k-points): 19 s on 16 vCPUs (AMD EPYC).", "r²SCAN single point with electric field gradients (8 atoms, 1,152 k-points): 28 s on 4 vCPUs (AMD EPYC).", "r²SCAN single point (8 atoms, 600 k-points): 18 s on 4 vCPUs (AMD EPYC).", "Together these used 8.1 vCPU-minutes."]}}